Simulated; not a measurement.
{"formula": "CoNi", "space_group": "Pmmn", "property": "Bader charges", "method": {"name": "r²SCAN, with Bader's analysis of the density", "program": "our DFT code", "known_error": "In our tests on over 100 crystals, our DFT code's and VASP's mean charges of an element differed by 0.01 e in the median, and by about 0.3 e at most, in perchlorates, where our DFT code's match a calculation with all the electrons."}, "notes": ["A Bader charge is not an oxidation state: in a salt it's usually smaller, and in an alloy it also counts how the atoms share the space.", "Our own script averages the atoms' charges, and gives any maximum of the density on a bond between two like atoms of a non-metal or metalloid to those atoms.", "Electrons between the atoms, as in an electride, count as an atom's unless the density has a maximum there.", "The remaining notes are on the crystal's structure and ground state.", "r²SCAN puts the magnetic metals Cr, Fe and Co too low in energy beside many of their compounds, so one that has been made can seem unstable, most of all where that element is among its competing phases.", "r²SCAN can give a metal moments that are too large, or that the real one lacks, and can choose the wrong order."], "values": {"mean_charges_e": {"Co": 0.13, "Ni": -0.13}, "mean_basin_volumes_Å3": {"Co": 10.5, "Ni": 10.7}}, "structure": {"origin_choice": 2, "cell": {"a": 4.008, "b": 7.489, "c": 4.233}, "sites": [["Co", "2a", 0.25, 0.25, 0.0762], ["Co", "4e", 0.25, 0.081, 0.5758], ["Ni", "2b", 0.25, 0.75, 0.5795], ["Ni", "4e", 0.25, 0.583, 0.0759]], "relaxed_in": "r²SCAN", "starting_structure": "a calculated one from the Alexandria database"}, "ground_state": {"method": "r²SCAN", "program": "our DFT code", "energy_above_hull_meV_per_atom": 13, "magnetic_order": "ferromagnetic"}, "notes_on_the_results": {"notes": ["The remaining notes are on the crystal's structure and ground state.", "The crystal lies 13 meV per atom above another structure of this formula, one from our own calculations in space group Pmma."]}, "run_times": {"this_property": ["Our DFT code, r²SCAN single point with Bader charges (12 atoms, 720 k-points, spin-polarised): 80 s on 16 vCPUs (AMD EPYC)."]}}